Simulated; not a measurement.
{"formula": "Bi2ZnCoO6", "space_group": "R3", "property": "phonon spectrum", "method": {"name": "harmonic phonons by finite displacements in r²SCAN+U", "program": "The DFT code for the forces and phonopy 4.13 for the dynamical matrices, with our own scripts for the force constants, their interpolation and the sums", "known_error": "In our tests of r²SCAN on magnetic insulators, mostly with a U, the highest optical frequency at Γ, without any longitudinal shift, was typically 1% from the measured one and at worst 35% (17 crystals), and the entropy, which lacks the spins' part, up to 22% too low (4). Those tests had phonopy's usual interpolation, and not this one, which hasn't been tested against measurement. It's least sure for the softest sound waves, which it can make too stiff or too soft, and so for the displacements, above all in layers, chains or molecules."}, "notes": ["The force constants are from frozen waves at 4 distinct wavevectors, on a superlattice that is at least 10 Å across.", "The sums over the modes are given whether or not the crystal survives to each temperature, and leave out anharmonicity, thermal expansion and the spins' part.", "An instability between the calculated wavevectors could be missed, as could a weak one to a uniform strain.", "The Debye temperature is that of a Debye spectrum with the same mean frequency, and can lie far from the usual one, which rests on the sound waves.", "Wavevectors q are in the reciprocal axes of the conventional cell.", "The vibrations are calculated without spin–orbit coupling, which can shift them with such heavy atoms.", "The remaining notes are on the crystal's structure and ground state.", "r²SCAN+U can choose the wrong magnetic order, or give one to a crystal that really has none."], "caution": "Some of these results are doubtful; see the notes after them.", "values": {"has_imaginary_modes": false, "highest_frequency_cm-1": 608, "optical_frequencies_at_gamma_cm-1": [99, 99, 113, 158, 158, 166, 192, 214, 214, 269, 269, 287, 334, 349, 349, 390, 390, 414, 416, 416, 451, 451, 457, 513, 527, 527, 600], "frequencies_at_zone_boundary_cm-1": {"q = (1/2, 0, 1/2)": [60, 70, 76, 79, 99, 105, 152, 158, 180, 201, 211, 216, 249, 277, 297, 315, 342, 367, 378, 391, 407, 419, 434, 455, 466, 496, 501, 526, 557, 596], "q = (0, 1/2, 1)": [63, 70, 73, 85, 91, 124, 150, 164, 170, 197, 211, 224, 250, 287, 297, 308, 351, 365, 377, 400, 410, 412, 433, 458, 470, 502, 522, 532, 541, 580], "q = (0, 0, 3/2)": [72, 72, 79, 79, 82, 98, 173, 174, 174, 218, 218, 243, 243, 243, 305, 329, 347, 347, 397, 397, 427, 427, 431, 448, 448, 471, 522, 522, 546, 608]}, "dispersion_cm-1": {"(ζ, 0, 0)": {"ζ = 0": [0, 0, 0, 99, 99, 113, 158, 158, 166, 192, 214, 214, 269, 269, 287, 334, 349, 349, 390, 390, 414, 416, 416, 451, 451, 457, 513, 527, 527, 600], "ζ = 3/4*": [59, 64, 81, 89, 94, 104, 160, 170, 176, 209, 219, 227, 246, 270, 297, 321, 351, 363, 385, 396, 411, 415, 428, 448, 466, 483, 516, 527, 541, 599], "ζ = 3/2": [63, 70, 73, 85, 91, 124, 150, 164, 170, 197, 211, 224, 250, 287, 297, 308, 351, 365, 377, 400, 410, 412, 433, 458, 470, 502, 522, 532, 541, 580]}, "(ζ, ζ, 0)": {"ζ = 0": [0, 0, 0, 99, 99, 113, 158, 158, 166, 192, 214, 214, 269, 269, 287, 334, 349, 349, 390, 390, 414, 416, 416, 451, 451, 457, 513, 527, 527, 600], "ζ = 1/3*": [65, 72, 79, 82, 98, 108, 154, 166, 178, 206, 214, 231, 239, 279, 294, 318, 350, 361, 381, 390, 407, 416, 430, 449, 478, 500, 511, 526, 553, 586], "ζ = 1/2": [63, 70, 73, 85, 91, 124, 150, 164, 170, 197, 211, 224, 250, 287, 297, 308, 351, 365, 377, 400, 410, 412, 433, 458, 470, 502, 522, 532, 541, 580]}, "(0, 0, ζ)": {"ζ = 0": [0, 0, 0, 99, 99, 113, 158, 158, 166, 192, 214, 214, 269, 269, 287, 334, 349, 349, 390, 390, 414, 416, 416, 451, 451, 457, 513, 527, 527, 600], "ζ = 3/4*": [40, 43, 65, 92, 98, 99, 161, 168, 172, 218, 219, 227, 246, 270, 293, 335, 349, 350, 389, 393, 421, 421, 424, 443, 453, 462, 522, 527, 527, 605], "ζ = 3/2": [72, 72, 79, 79, 82, 98, 173, 174, 174, 218, 218, 243, 243, 243, 305, 329, 347, 347, 397, 397, 427, 427, 431, 448, 448, 471, 522, 522, 546, 608]}}, "density_of_states": {"bin_width_cm-1": 40, "percent_of_modes": [0, 9, 10, 4, 7, 9, 6, 5, 7, 9, 10, 7, 6, 7, 3, 0]}, "mean_frequency_cm-1": 303, "mean_frequency_by_element_cm-1": {"Bi": 106, "Zn": 173, "Co": 324, "O": 387}, "debye_temperature_of_the_mean_frequency_K": 581, "widest_gap_cm-1": 26, "branch_groups": [{"branches": 6, "range_cm-1": [0, 124], "kinetic_energy_percent": {"Bi": 82}}, {"branches": 3, "range_cm-1": [150, 180], "kinetic_energy_percent": {"Zn": 58, "O": 16, "Bi": 16}}, {"branches": 14, "range_cm-1": [192, 434], "kinetic_energy_percent": {"O": 78, "Co": 13}}, {"branches": 6, "range_cm-1": [442, 557], "kinetic_energy_percent": {"O": 88, "Co": 11}}, {"branches": 1, "range_cm-1": [580, 608], "kinetic_energy_percent": {"O": 94}}], "zero_point_energy_meV_per_atom": 56.4, "vibrational_free_energy_meV_per_atom": {"50 K": 56, "100 K": 54, "200 K": 42, "298 K": 23, "600 K": -75, "1000 K": -262}, "vibrational_entropy_J_per_K_mol_atoms": {"50 K": 2.1, "100 K": 6.5, "200 K": 15.4, "298 K": 22.8, "600 K": 38.4, "1000 K": 50.7}, "isochoric_heat_capacity_J_per_K_mol_atoms": {"50 K": 4.0, "100 K": 9.1, "200 K": 16.7, "298 K": 20.4, "600 K": 23.6, "1000 K": 24.4}, "isochoric_specific_heat_at_298_K_J_per_g_K": 0.319, "mean_on_site_force_constant_N_per_m": {"Bi": 184, "Zn": 132, "Co": 427, "O": 155}, "rms_displacement_along_one_axis_at_298_K_Å": {"Bi": 0.075, "Zn": 0.081, "Co": 0.062, "O": 0.085}, "rms_displacement_along_one_axis_at_0_K_Å": {"Bi": 0.031, "Zn": 0.042, "Co": 0.034, "O": 0.057}, "rms_displacement_by_axis_at_298_K_Å": {"Bi": {"c": 0.075, "perpendicular to c": 0.075}, "Zn": {"c": 0.086, "perpendicular to c": 0.079}, "Co": {"c": 0.066, "perpendicular to c": 0.06}, "O": {"c": 0.087, "perpendicular to c": 0.084}}}, "structure": {"cell": {"a": 5.473, "c": 13.743}, "sites": [["Bi", "3a", 0, 0, 0], ["Bi", "3a", 0, 0, 0.4871], ["Zn", "3a", 0, 0, 0.222], ["Co", "3a", 0, 0, 0.707], ["O", "9b", -0.0025, 0.4235, 0.4464], ["O", "9b", 0.091, 0.7245, 0.2866]], "relaxed_in": "r²SCAN+U (U = 2.3 eV on Co)", "starting_structure": "a calculated one from the Alexandria database"}, "ground_state": {"method": "r²SCAN+U", "program": "dft", "energy_above_hull_meV_per_atom": 114, "magnetic_order": "antiferromagnetic"}, "notes_on_the_results": {"notes": ["For the interpolation, each force constant is shared among its pair's periodic images, with weights that fall as the seventh power of their distance, and the shares are then adjusted to meet Born and Huang's conditions of rotational invariance and zero stress. That leaves the modes at the superlattice's own wavevectors as they were calculated.", "With so small a gap the electrons are smeared by 0.15 eV, as a metal's are, which can put some of them across it.", "The band gap in r²SCAN+U is too small for Born charges, so the LO–TO splitting is left out near Γ, and the top of each band of modes may be too low. So may the highest frequency, and any gap between the bands may be too wide or not be real.", "The zone's boundary is listed only where a wave doubles the cell. The softest mode there has 71% of its kinetic energy on Bi and 18% on O, and moves the atoms mostly perpendicular to c. O moves furthest.", "The forces are those of its calculated antiferromagnetic order at 0 K.", "The dispersion's lines are in the reciprocal axes of the conventional cell, and run from Γ up to the wave that doubles the primitive cell. A point with * is interpolated, which is least sure for the lowest branches, and can make a real mode imaginary, or an imaginary one real. Without the LO–TO splitting, its longitudinal modes may be too low at ζ = 0, and any interpolated point is less sure.", "The remaining notes are on the crystal's structure and ground state.", "Where a spin is spread over several atoms, as here, the gap in r²SCAN+U was mostly from a tenth to nearly all of HSE06's in our tests."]}, "run_times": {"this_property": ["r²SCAN+U single point, 93 runs (spin-polarised): from 30 s (20 atoms, 256 k-points) to 3.5 min (40 atoms, 128 k-points) on 16 vCPUs (AMD EPYC), summing to 3.1 h.", "phonopy, phonon spectrum and thermal properties from given force constants (10 atoms): 2 s on 4 vCPUs (AMD EPYC).", "phonopy, phonon spectrum and thermal properties from given force constants (10 atoms): 3 s on 1 vCPU (Intel Xeon).", "phonopy, phonon density of states from given force constants (10 atoms): 1 s on 1 vCPU (Intel Xeon).", "phonopy, phonon dispersion from given force constants (10 atoms): 1 s on 1 vCPU (Intel Xeon).", "Together these used 49 vCPU-hours."]}}